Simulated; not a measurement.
{"material": "amorphous Ti₆₁Si₃₉ oxide", "nominal_atomic_percent": {"O": 66.67, "Si": 13.0, "Ti": 20.33}, "how_its_cells_were_made": "The learned potential PET-MAD-S 1.6 cooled 6 melts of about 100 atoms (starting temperature 3600 to 4100 K) at 80 to 90 K/ps, with its pressure corrected to DFT's, to 45% of their starting temperature, and then to 300 K in a few ps. VASP, in r²SCAN+rVV10 without spin, then relaxed each glass's atoms and volume at 0 K. Springs kept the hot anions from pairing. So fast a quench leaves more disorder than a real glass has, and the composition may really crystallise or unmix.", "cell": "Number 3 of 6. One cell's values scatter about the glass's.", "atoms_in_the_cell": {"O": 68, "Si": 13, "Ti": 21}, "structure": {"method": "A learned potential's quench, last relaxed in r²SCAN+rVV10 by our DFT code.", "cubic_cell_side_angstrom": 11.089, "positions_angstrom": {"O": [[3.58, 0.52, 1.34], [6.3, 8.76, 5.95], [1.9, 7.1, 8.41], [4.87, 10.12, 7.83], [2.08, 5.42, 6.3], [6.54, 2.67, 5.02], [6.23, 0.21, 5.95], [9.84, 8.34, 1.3], [1.39, 7.36, 3.05], [11.0, 0.9, 3.78], [9.79, 10.85, 8.05], [4.66, 8.25, 3.94], [4.49, 6.66, 1.69], [7.74, 4.31, 7.3], [10.73, 6.64, 5.62], [7.07, 6.27, 3.27], [0.83, 0.82, 8.16], [1.15, 7.6, 0.1], [8.57, 7.0, 8.21], [9.82, 3.19, 3.88], [0.93, 4.84, 4.11], [5.88, 10.91, 2.45], [10.85, 8.57, 8.87], [8.47, 0.99, 4.64], [9.71, 2.34, 8.73], [5.59, 4.22, 2.99], [0.53, 2.53, 10.5], [3.14, 3.01, 10.76], [10.0, 1.5, 1.37], [3.31, 6.12, 4.29], [10.41, 1.77, 6.16], [0.91, 5.17, 1.4], [7.38, 9.83, 8.01], [4.19, 3.66, 5.22], [5.66, 6.09, 5.78], [5.64, 1.93, 0.84], [8.48, 8.54, 10.16], [2.0, 3.17, 8.07], [3.12, 8.82, 1.56], [1.05, 11.02, 1.79], [9.48, 8.03, 3.83], [8.01, 1.61, 7.13], [10.04, 6.33, 10.69], [6.04, 2.86, 9.14], [1.53, 10.94, 10.32], [3.93, 5.18, 7.93], [8.07, 6.79, 5.57], [0.99, 2.75, 2.09], [1.96, 8.09, 5.86], [4.09, 7.69, 7.44], [3.53, 0.9, 8.99], [0.02, 5.47, 8.27], [1.67, 5.16, 10.07], [5.92, 8.88, 0.72], [4.19, 6.95, 10.04], [8.07, 10.24, 1.12], [10.06, 10.6, 10.6], [7.15, 8.69, 3.06], [5.58, 4.61, 0.24], [3.78, 9.68, 10.3], [8.15, 2.07, 10.57], [7.49, 6.5, 0.83], [4.61, 1.86, 3.35], [9.45, 8.83, 6.41], [6.19, 6.45, 8.53], [8.1, 4.7, 9.84], [2.33, 9.65, 8.09], [9.85, 5.82, 2.42]], "Si": [[6.19, 10.02, 6.94], [9.91, 1.75, 4.61], [0.26, 1.27, 2.25], [2.52, 8.15, 7.35], [9.47, 7.6, 5.38], [9.63, 1.3, 7.49], [3.66, 10.4, 8.83], [4.95, 1.05, 2.0], [7.28, 1.39, 5.67], [9.16, 9.43, 0.25], [5.27, 3.12, 4.12], [6.75, 9.7, 1.88], [4.59, 6.56, 8.53]], "Ti": [[4.35, 8.19, 0.25], [1.56, 3.82, 0.24], [1.92, 1.81, 9.2], [8.54, 7.13, 2.52], [2.41, 10.41, 0.81], [10.97, 4.27, 2.9], [0.37, 10.34, 9.03], [0.36, 6.79, 9.52], [1.29, 6.51, 4.94], [7.31, 5.97, 7.1], [8.32, 6.46, 10.18], [8.93, 8.9, 8.15], [9.77, 1.52, 10.67], [6.0, 5.53, 1.76], [5.05, 3.05, 10.64], [7.83, 3.19, 8.9], [3.97, 5.28, 5.89], [6.26, 7.62, 4.57], [0.29, 7.0, 1.49], [1.76, 4.96, 8.11], [3.38, 7.42, 3.01]]}}, "density": {"method": "The volume that VASP's r²SCAN+rVV10 gave after the learned potential's quench.", "known_error": "It was 4% from the measured density (root mean square) in 45 oxide glasses and dense films.", "g_per_cm3": 2.99}, "thermal_conductivity": {"method": "Calculated by the harmonic theory of Allen and Feldman, in r²SCAN+rVV10 without spin, by our plane-wave PAW DFT code. That relaxed the cell's atoms again at its volume, to 0.003 eV/Å, and found its force constants by perturbation theory, at 500 eV and Γ. They were interpolated to 4×4×4 wavevectors, with the long-ranged forces of the Born charges. A mode's diffusivity sums its couplings to the others by the heat flux, and we gave that sum's delta function a Gaussian's standard deviation of 1.3 meV, which is four spacings of the lower half of the modes. The modes have Bose–Einstein statistics, and the structure is frozen at every temperature. Anharmonicity, the long free paths of sound waves, any electrons' heat and a film's interfaces are left out.", "known_error": "It usually reads low, and it failed its check on films. For about 55 bulk oxide glasses at room temperature, it gave a median 0.8 of the measured value, and 0.65 to 1.1 for eight in ten. About a quarter of those were measured as diffusivities, which we multiplied by our own heat capacities. For 19 oxide and nitride films the median was 0.8 too, but that range was 0.5 to 1.6, and it predicted the changes between one laboratory's films no better than assuming none. In–Zn and In–Ga–Zn oxides read 0.45 to 0.75, and no oxide of Hf or Zr could be checked. Other temperatures are nearly unchecked, and the cold values can be much lower still, as Si₃N₄'s was at 100 K.", "at_300_k_w_per_m_k": 0.948, "along_x_y_and_z_at_300_k_w_per_m_k": [0.922, 0.914, 1.01], "by_temperature_w_per_m_k": {"100 K": 0.448, "150 K": 0.637, "200 K": 0.774, "250 K": 0.874, "300 K": 0.948, "400 K": 1.05, "500 K": 1.11, "600 K": 1.15}}, "dielectric_response": {"method": "Perturbation theory in r²SCAN+rVV10 by our DFT code, on a shifted 2×2×2 mesh, with the ions' part from the harmonic modes at Γ. One soft mode can dominate that part in a cell.", "known_error": "These weren't themselves checked against measurements. In 356 oxide cells both constants were a median 2% above those of a method in VASP, whose static constant erred by about 25% against measured oxides. That one was 1.6 to 1.8 times too high for five of nine films with much La or Zr, and only 0.4 to 0.6 of the four highest measured constants, those of Nb₂O₅, SrTa₂O₆, LaLuO₃ and a bismuth borate.", "electronic_dielectric_constant": 3.67, "static_dielectric_constant": 14.2, "mean_born_charges_e": {"O": -2.18, "Si": 3.82, "Ti": 4.7}}, "run_times": ["r²SCAN+rVV10 relaxation, perturbation theory with a field and Allen–Feldman sums in our DFT code (102 atoms): 582 s on 16 vCPUs (AMD EPYC)."]}